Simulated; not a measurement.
{"material": "amorphous Ga₀.₉Y₀.₁O₀.₉₁N₀.₃₉ on monolayer WSe₂", "family": "amorphous insulators on monolayer channels", "design": {"channel": "WSe2", "host": "Ga", "guest": "Y", "share": 0.1, "nitrogen": 0.3}, "what": "one periodic stack of amorphous Ga₀.₉Y₀.₁O₀.₉₁N₀.₃₉ and monolayer WSe₂, with two interfaces", "formula": "Ga58W12Y6H8N26O61Se24", "method": "A stack is periodic, with one perfect trigonal prismatic sheet of 12 formula units between the two faces of a film of the insulator. The film was melted and quenched alone by the learned potential PET-MAD, with every mass set to 25 u, and four hydrogens on each face, which extra anions balance (two H₂O in an oxide). Restraints kept it within 21 Å, the anions apart, and each hydrogen on an anion near its face. That potential, with D3's dispersion, laid the sheet on the film and set the stack's height. Then r²SCAN+rVV10 relaxed its atoms for up to about eight steps at Γ, and r²SCAN at one other k-point lined up the sheet and the film's middle by the potentials at their atoms. The insulator's edges are medians over 6 cells of the glass alone, which PET-MAD quenched and r²SCAN relaxed. They are from PBE0 with 1/ε∞ of exact exchange, in one snapshot of PET-MAD's zero-point and 300 K vibrations. The sheet is cut from the 2H crystal, as r²SCAN+rVV10 relaxes that. Its edges are the free sheet's in HSE06, each moved as spin–orbit coupling moves r²SCAN's. The code is our DFT code, but for the crystal, the spin–orbit shifts and the glass's ε∞, which are VASP's.", "check_against_measurements": {"summary": "This method failed its check, against 20 barriers for holes by photoemission on MoS₂ and WS₂ of one or more layers. A change of insulator was 1.31 eV off (root mean square), where 0.5 was allowed and predicting no change gives 1.28. The values were 1.0 eV off, and the worst, one each of TiO₂ and ZnO, 2.5 eV. Three changes of channel on silica were 0.95 eV off, against 0.57. Six conduction edges by internal photoemission were from 0.4 eV too low to 1.4 eV too high. These figures are from before hydrogen was tethered to the anions in the melt. The channel's gap, which the barrier for electrons subtracts, is unchecked, as are the density, the permittivity and the bonds.", "properties": {}}, "caveats": ["The barriers rest on the dipoles of the film's faces, which the potential and the assumed amount of hydrogen set, and the standard errors leave that out. The potential feels no long-range field, and nothing keeps a film unpolarised. So a stack's barriers are for the film's middle, between faces whose own can differ by 2 eV. An insulator that is grown on a sheet may meet it quite differently, and its screening of the sheet's gap isn't included.", "A stack has a gap if r²SCAN gives it over 0.3 eV at its one k-point. The others are averaged in, and the mean is unsound if they are the majority.", "By our own rule, a cell is partly crystallised if its cations' strongest Bragg peak is over half a perfect crystal's. Glassy ones have 0.15 to 0.4 of it, and some lie between.", "The hybrid's gaps of these glasses can miss those of real films by about 2 eV either way. Silica's is 9.9 eV against a measured 8.9 (Afanas'ev and Stesmans, 2000).", "The quick quench leaves defects in some films, such as molecules of water, or silicon with under four anions."], "this_stack": {"electron_barrier_ev": -0.449, "hole_barrier_ev": 2.223, "r2scan_gap_at_one_k_point_ev": 1.705}, "mean_of_all_stacks": {"electron_barrier_ev": -0.266, "hole_barrier_ev": 2.03, "percent_with_a_gap": 93.75}, "partly_crystallised": false, "strongest_bragg_peak_of_the_cations": 0.3, "closest_pair_across_without_hydrogen": {"atoms": "Se–N", "angstrom": 2.87}, "hydrogens_on_no_anion": 0, "oxygens_with_two_or_more_hydrogens": 0, "quench_ps": 15.3, "structure_from_learned_potential": {"lattice_angstrom": [[11.424, 0.0, 0.0], [-5.712, 9.894, 0.0], [0.0, 0.0, 26.711]], "sites_fractional": [["W", 0.1485, 0.6359, 0.0609], ["Se", 0.8156, 0.304, 0.9977], ["Se", 0.8175, 0.3063, 0.1213], ["W", 0.3158, 0.9705, 0.0614], ["Se", 0.9837, 0.6377, 0.998], ["Se", 0.9821, 0.6368, 0.123], ["W", 0.1509, 0.1364, 0.0598], ["Se", 0.8165, 0.8031, 0.9977], ["Se", 0.8161, 0.8049, 0.1225], ["W", 0.3167, 0.4703, 0.0608], ["Se", 0.9842, 0.1377, 0.9972], ["Se", 0.9844, 0.1377, 0.1204], ["W", 0.4826, 0.8027, 0.0602], ["Se", 0.1511, 0.4714, 0.9979], ["Se", 0.149, 0.4692, 0.1225], ["W", 0.4835, 0.3044, 0.0619], ["Se", 0.1509, 0.9695, 0.998], ["Se", 0.1487, 0.9703, 0.1232], ["W", 0.6497, 0.6371, 0.0604], ["Se", 0.3185, 0.3044, 0.9983], ["Se", 0.3145, 0.3019, 0.1231], ["W", 0.8163, 0.9702, 0.0595], ["Se", 0.483, 0.6366, 0.9981], ["Se", 0.4834, 0.6375, 0.1228], ["W", 0.65, 0.1379, 0.061], ["Se", 0.3145, 0.8028, 0.9993], ["Se", 0.3166, 0.8026, 0.1228], ["W", 0.8161, 0.4719, 0.0599], ["Se", 0.4827, 0.1385, 0.9998], ["Se", 0.4836, 0.1362, 0.1243], ["W", 0.9828, 0.8037, 0.0605], ["Se", 0.648, 0.4696, 0.9981], ["Se", 0.6508, 0.472, 0.1234], ["W", 0.9837, 0.305, 0.0594], ["Se", 0.6486, 0.9711, 0.9981], ["Se", 0.6497, 0.9696, 0.1217], ["Ga", 0.4007, 0.8809, 0.5033], ["O", 0.1502, 0.0061, 0.7368], ["N", 0.4998, 0.4137, 0.6662], ["O", 0.7119, 0.6803, 0.4795], ["O", 0.6602, 0.1825, 0.5187], ["O", 0.0206, 0.4784, 0.4887], ["Ga", 0.4446, 0.6076, 0.2658], ["Ga", 0.7651, 0.3659, 0.7948], ["Ga", 0.2662, 0.9811, 0.6938], ["Ga", 0.1685, 0.3044, 0.3782], ["N", 0.7055, 0.626, 0.7491], ["Ga", 0.4219, 0.8534, 0.2968], ["O", 0.2133, 0.8033, 0.67], ["O", 0.203, 0.6074, 0.5754], ["O", 0.5826, 0.9296, 0.4878], ["Y", 0.2186, 0.2204, 0.7818], ["O", 0.9766, 0.3282, 0.8819], ["Ga", 0.5694, 0.8868, 0.8082], ["N", 0.9128, 0.1679, 0.5058], ["Ga", 0.3372, 0.5524, 0.575], ["O", 0.1049, 0.3886, 0.3237], ["O", 0.5152, 0.7704, 0.7543], ["O", 0.3674, 0.0013, 0.4668], ["O", 0.397, 0.3963, 0.8157], ["O", 0.3365, 0.7126, 0.473], ["Ga", 0.9312, 0.2459, 0.3442], ["N", 0.7129, 0.8395, 0.3924], ["N", 0.547, 0.0492, 0.2877], ["N", 0.8035, 0.6118, 0.3852], ["O", 0.9093, 0.3607, 0.5809], ["Ga", 0.29, 0.2768, 0.2375], ["O", 0.1616, 0.789, 0.8487], ["Ga", 0.6315, 0.196, 0.3404], ["O", 0.1745, 0.4738, 0.4081], ["N", 0.2898, 0.8754, 0.2493], ["O", 0.7585, 0.3275, 0.437], ["O", 0.5358, 0.3265, 0.4549], ["Ga", 0.2009, 0.5343, 0.4727], ["O", 0.0185, 0.1282, 0.8153], ["N", 0.2679, 0.0684, 0.8241], ["N", 0.5938, 0.3433, 0.3483], ["O", 0.1801, 0.2369, 0.4406], ["O", 0.7434, 0.9734, 0.8194], ["N", 0.7029, 0.3445, 0.7242], ["O", 0.5133, 0.9692, 0.6736], ["Ga", 0.5982, 0.1681, 0.6899], ["O", 0.2786, 0.0765, 0.3692], ["Ga", 0.0742, 0.067, 0.6822], ["Ga", 0.1577, 0.4953, 0.7333], ["Ga", 0.0638, 0.6321, 0.8092], ["Ga", 0.0839, 0.9668, 0.38], ["Ga", 0.3234, 0.9457, 0.3961], ["Ga", 0.8645, 0.0179, 0.3989], ["Ga", 0.5074, 0.8062, 0.6898], ["O", 0.0669, 0.7489, 0.7575], ["Y", 0.5506, 0.7338, 0.4604], ["O", 0.3346, 0.8086, 0.3586], ["O", 0.3615, 0.6087, 0.3302], ["N", 0.587, 0.2047, 0.6194], ["Ga", 0.7914, 0.0319, 0.6499], ["O", 0.7702, 0.7455, 0.5843], ["O", 0.4069, 0.2667, 0.556], ["Ga", 0.5357, 0.0193, 0.6036], ["N", 0.0134, 0.1323, 0.3517], ["O", 0.6826, 0.831, 0.6657], ["Ga", 0.2041, 0.5953, 0.3548], ["Ga", 0.4379, 0.1108, 0.7961], ["N", 0.8802, 0.5336, 0.8227], ["Ga", 0.0329, 0.1043, 0.4792], ["O", 0.3297, 0.5302, 0.7159], ["O", 0.7753, 0.165, 0.6832], ["O", 0.4204, 0.7212, 0.6311], ["O", 0.9025, 0.7041, 0.6683], ["N", 0.3128, 0.448, 0.2349], ["Y", 0.0608, 0.2609, 0.5764], ["Ga", 0.7292, 0.3153, 0.5717], ["O", 0.4504, 0.5285, 0.4297], ["Ga", 0.7228, 0.0856, 0.2659], ["Ga", 0.022, 0.5335, 0.5558], ["Ga", 0.9868, 0.037, 0.2902], ["O", 0.0088, 0.6786, 0.5732], ["Ga", 0.8905, 0.298, 0.4647], ["O", 0.4876, 0.7799, 0.2526], ["O", 0.1977, 0.037, 0.6405], ["O", 0.9702, 0.097, 0.634], ["O", 0.1902, 0.2436, 0.7027], ["Ga", 0.4154, 0.0673, 0.2505], ["O", 0.3341, 0.3533, 0.3485], ["N", 0.8039, 0.2629, 0.3079], ["O", 0.8987, 0.9522, 0.7219], ["O", 0.2096, 0.6224, 0.7861], ["Ga", 0.7437, 0.8059, 0.3244], ["Ga", 0.6917, 0.5199, 0.3177], ["Y", 0.3799, 0.5825, 0.799], ["O", 0.5323, 0.089, 0.3946], ["O", 0.932, 0.8402, 0.8167], ["Y", 0.364, 0.3485, 0.4842], ["O", 0.1336, 0.1318, 0.536], ["Ga", 0.8825, 0.9641, 0.7938], ["N", 0.6805, 0.9791, 0.5891], ["N", 0.9533, 0.8643, 0.3222], ["Ga", 0.6583, 0.5976, 0.5403], ["Ga", 0.9886, 0.2735, 0.8198], ["N", 0.5143, 0.64, 0.5482], ["Y", 0.2614, 0.0563, 0.5637], ["Ga", 0.5512, 0.4201, 0.8416], ["O", 0.1199, 0.8251, 0.3915], ["Ga", 0.3417, 0.8478, 0.8572], ["Ga", 0.284, 0.7661, 0.6125], ["N", 0.5853, 0.2738, 0.8287], ["O", 0.097, 0.1851, 0.2463], ["O", 0.8423, 0.5596, 0.2818], ["Ga", 0.5279, 0.3397, 0.609], ["N", 0.5975, 0.6176, 0.3089], ["O", 0.6644, 0.5887, 0.8575], ["Ga", 0.7297, 0.057, 0.5241], ["Ga", 0.8198, 0.7621, 0.4251], ["O", 0.8663, 0.2833, 0.7774], ["Ga", 0.8062, 0.6493, 0.8107], ["Ga", 0.9752, 0.7022, 0.3455], ["Ga", 0.4014, 0.2384, 0.3365], ["Ga", 0.0386, 0.6716, 0.6956], ["Ga", 0.3326, 0.4008, 0.6747], ["Ga", 0.9202, 0.4526, 0.2835], ["O", 0.4014, 0.9755, 0.9067], ["O", 0.0141, 0.4322, 0.2323], ["Ga", 0.6894, 0.4336, 0.4134], ["O", 0.2383, 0.4337, 0.5181], ["Ga", 0.1164, 0.8989, 0.8005], ["Ga", 0.6375, 0.4668, 0.7121], ["Ga", 0.4572, 0.5377, 0.3618], ["Ga", 0.1327, 0.3828, 0.2539], ["N", 0.3813, 0.201, 0.2651], ["N", 0.3668, 0.9178, 0.5695], ["Ga", 0.8533, 0.6467, 0.6028], ["O", 0.8648, 0.1841, 0.4088], ["O", 0.0515, 0.5919, 0.3296], ["N", 0.0272, 0.4995, 0.6929], ["Ga", 0.8696, 0.3411, 0.7082], ["O", 0.438, 0.7556, 0.8528], ["N", 0.809, 0.1403, 0.205], ["N", 0.7034, 0.4744, 0.5747], ["N", 0.9704, 0.9509, 0.4371], ["Ga", 0.6248, 0.7861, 0.5941], ["O", 0.7913, 0.9673, 0.286], ["O", 0.4637, 0.9676, 0.8057], ["Ga", 0.5667, 0.1777, 0.4569], ["Ga", 0.7929, 0.7687, 0.7042], ["O", 0.2513, 0.4027, 0.6155], ["O", 0.4272, 0.1114, 0.7249], ["O", 0.1534, 0.3787, 0.7859], ["H", 0.8807, 0.24, 0.2087], ["H", 0.2832, 0.8265, 0.2167], ["H", 0.1946, 0.8502, 0.26], ["H", 0.8598, 0.0895, 0.2005], ["H", 0.5954, 0.2378, 0.8625], ["H", 0.4883, 0.991, 0.9178], ["H", 0.9447, 0.392, 0.8799], ["H", 0.2788, 0.063, 0.8619]]}, "structure_after_r2scan": {"lattice_angstrom": [[11.424, 0.0, 0.0], [-5.712, 9.894, 0.0], [0.0, 0.0, 26.711]], "sites_fractional": [["W", 0.134, 0.6185, 0.0594], ["Se", 0.8006, 0.2867, 0.9964], ["Se", 0.803, 0.2905, 0.1208], ["W", 0.3016, 0.9533, 0.0603], ["Se", 0.969, 0.6205, 0.9962], ["Se", 0.9681, 0.6203, 0.1218], ["W", 0.1361, 0.1189, 0.0588], ["Se", 0.8018, 0.7863, 0.9963], ["Se", 0.8024, 0.7881, 0.1214], ["W", 0.3021, 0.4541, 0.06], ["Se", 0.9697, 0.1206, 0.9959], ["Se", 0.9701, 0.1204, 0.1197], ["W", 0.4688, 0.7863, 0.059], ["Se", 0.1367, 0.4541, 0.9964], ["Se", 0.1345, 0.4525, 0.1219], ["W", 0.4698, 0.2883, 0.0616], ["Se", 0.1373, 0.9532, 0.9964], ["Se", 0.134, 0.9526, 0.1223], ["W", 0.635, 0.6204, 0.0593], ["Se", 0.3045, 0.2878, 0.9978], ["Se", 0.2997, 0.2853, 0.1228], ["W", 0.8015, 0.9536, 0.0585], ["Se", 0.468, 0.6194, 0.9966], ["Se", 0.4693, 0.6212, 0.1222], ["W", 0.636, 0.1205, 0.0603], ["Se", 0.3004, 0.7861, 0.9975], ["Se", 0.3018, 0.7844, 0.1216], ["W", 0.8017, 0.4551, 0.0587], ["Se", 0.4687, 0.1231, 0.9994], ["Se", 0.4691, 0.1189, 0.1241], ["W", 0.9692, 0.7872, 0.0589], ["Se", 0.6328, 0.4524, 0.997], ["Se", 0.638, 0.4567, 0.1228], ["W", 0.969, 0.2879, 0.0585], ["Se", 0.6344, 0.9545, 0.9964], ["Se", 0.635, 0.9521, 0.1216], ["Ga", 0.4049, 0.8862, 0.5036], ["O", 0.1546, 0.0098, 0.7373], ["N", 0.506, 0.4225, 0.6668], ["O", 0.7135, 0.6799, 0.4788], ["O", 0.6615, 0.1866, 0.5197], ["O", 0.0245, 0.4829, 0.4894], ["Ga", 0.4454, 0.6118, 0.2657], ["Ga", 0.769, 0.3689, 0.796], ["Ga", 0.2705, 0.9846, 0.6947], ["Ga", 0.1711, 0.3078, 0.3783], ["N", 0.711, 0.6309, 0.7503], ["Ga", 0.4211, 0.8587, 0.296], ["O", 0.2164, 0.8071, 0.6704], ["O", 0.2064, 0.6102, 0.5766], ["O", 0.587, 0.9342, 0.4887], ["Y", 0.2231, 0.2228, 0.7822], ["O", 0.9819, 0.3294, 0.8831], ["Ga", 0.5727, 0.8894, 0.8087], ["N", 0.9166, 0.1729, 0.5059], ["Ga", 0.341, 0.5557, 0.5748], ["O", 0.1083, 0.3936, 0.323], ["O", 0.5215, 0.7729, 0.7548], ["O", 0.372, 0.0072, 0.4672], ["O", 0.4039, 0.3992, 0.8137], ["O", 0.3401, 0.7171, 0.4737], ["Ga", 0.9352, 0.2513, 0.3434], ["N", 0.7157, 0.8437, 0.393], ["N", 0.5488, 0.054, 0.2873], ["N", 0.8076, 0.6162, 0.384], ["O", 0.9118, 0.3637, 0.5817], ["Ga", 0.2929, 0.2813, 0.2379], ["O", 0.1652, 0.7914, 0.8496], ["Ga", 0.6334, 0.2001, 0.3396], ["O", 0.1726, 0.4756, 0.4081], ["N", 0.2928, 0.8825, 0.2472], ["O", 0.7626, 0.3329, 0.4382], ["O", 0.5405, 0.333, 0.4554], ["Ga", 0.2048, 0.5391, 0.4724], ["O", 0.0231, 0.1315, 0.8154], ["N", 0.2717, 0.0709, 0.8251], ["N", 0.5974, 0.3482, 0.3485], ["O", 0.1817, 0.2407, 0.4409], ["O", 0.7471, 0.9768, 0.8196], ["N", 0.7071, 0.3484, 0.7251], ["O", 0.517, 0.9732, 0.6747], ["Ga", 0.6009, 0.1725, 0.6908], ["O", 0.2819, 0.0821, 0.3694], ["Ga", 0.079, 0.0709, 0.6827], ["Ga", 0.1617, 0.4999, 0.7346], ["Ga", 0.0676, 0.6355, 0.81], ["Ga", 0.0884, 0.9751, 0.3802], ["Ga", 0.3283, 0.9521, 0.3963], ["Ga", 0.8672, 0.023, 0.3987], ["Ga", 0.5112, 0.8097, 0.6907], ["O", 0.0711, 0.7526, 0.7582], ["Y", 0.5544, 0.7391, 0.4605], ["O", 0.3336, 0.8144, 0.3575], ["O", 0.3611, 0.6119, 0.33], ["N", 0.5891, 0.209, 0.6204], ["Ga", 0.7956, 0.0362, 0.6506], ["O", 0.775, 0.7511, 0.5841], ["O", 0.4108, 0.2754, 0.5563], ["Ga", 0.5394, 0.0238, 0.6045], ["N", 0.0171, 0.1369, 0.3516], ["O", 0.6875, 0.8357, 0.6663], ["Ga", 0.1997, 0.5919, 0.353], ["Ga", 0.4419, 0.1129, 0.7972], ["N", 0.8841, 0.537, 0.8235], ["Ga", 0.0357, 0.1077, 0.4798], ["O", 0.3334, 0.5357, 0.7162], ["O", 0.779, 0.1689, 0.6839], ["O", 0.4264, 0.727, 0.6313], ["O", 0.9045, 0.7071, 0.6694], ["N", 0.3154, 0.4523, 0.2339], ["Y", 0.0642, 0.2645, 0.5768], ["Ga", 0.7318, 0.3196, 0.5723], ["O", 0.4495, 0.5345, 0.4298], ["Ga", 0.7241, 0.0883, 0.2659], ["Ga", 0.0257, 0.5366, 0.5566], ["Ga", 0.9884, 0.0403, 0.29], ["O", 0.0122, 0.681, 0.5745], ["Ga", 0.8965, 0.3037, 0.4644], ["O", 0.4858, 0.7832, 0.2523], ["O", 0.2045, 0.0424, 0.6411], ["O", 0.9748, 0.1017, 0.6346], ["O", 0.195, 0.2479, 0.7031], ["Ga", 0.4203, 0.0744, 0.2485], ["O", 0.3374, 0.3579, 0.3492], ["N", 0.8057, 0.2646, 0.3074], ["O", 0.9038, 0.9566, 0.7228], ["O", 0.2142, 0.6267, 0.7871], ["Ga", 0.7456, 0.8088, 0.325], ["Ga", 0.6945, 0.5237, 0.3162], ["Y", 0.3841, 0.5849, 0.7999], ["O", 0.5356, 0.0946, 0.3947], ["O", 0.9364, 0.8439, 0.8179], ["Y", 0.3674, 0.3532, 0.4836], ["O", 0.1368, 0.1344, 0.5366], ["Ga", 0.8868, 0.9674, 0.7949], ["N", 0.685, 0.985, 0.5899], ["N", 0.9578, 0.8686, 0.323], ["Ga", 0.6628, 0.6028, 0.5406], ["Ga", 0.9937, 0.2769, 0.8207], ["N", 0.5184, 0.6446, 0.5485], ["Y", 0.2688, 0.0636, 0.5645], ["Ga", 0.5562, 0.4231, 0.8415], ["O", 0.1237, 0.8324, 0.3938], ["Ga", 0.3449, 0.8485, 0.8575], ["Ga", 0.2876, 0.7697, 0.6131], ["N", 0.589, 0.2754, 0.8298], ["O", 0.1, 0.1892, 0.2466], ["O", 0.8293, 0.5485, 0.2748], ["Ga", 0.5316, 0.346, 0.6095], ["N", 0.5986, 0.6217, 0.3092], ["O", 0.6674, 0.5914, 0.8581], ["Ga", 0.7336, 0.0637, 0.5247], ["Ga", 0.8223, 0.766, 0.4249], ["O", 0.8706, 0.2869, 0.7785], ["Ga", 0.8109, 0.6537, 0.8122], ["Ga", 0.9841, 0.7113, 0.3488], ["Ga", 0.4053, 0.2436, 0.3363], ["Ga", 0.0421, 0.6754, 0.6963], ["Ga", 0.3367, 0.4063, 0.6753], ["Ga", 0.916, 0.4533, 0.281], ["O", 0.4107, 0.9788, 0.9058], ["O", 0.0144, 0.4338, 0.2314], ["Ga", 0.6935, 0.4376, 0.4127], ["O", 0.2417, 0.4382, 0.518], ["Ga", 0.1208, 0.902, 0.8017], ["Ga", 0.6436, 0.4726, 0.7129], ["Ga", 0.4591, 0.543, 0.3618], ["Ga", 0.1342, 0.386, 0.2525], ["N", 0.385, 0.2062, 0.2654], ["N", 0.3709, 0.9217, 0.5701], ["Ga", 0.8568, 0.6515, 0.6036], ["O", 0.871, 0.1916, 0.4083], ["O", 0.0478, 0.5942, 0.3289], ["N", 0.0303, 0.5034, 0.6945], ["Ga", 0.8732, 0.344, 0.7094], ["O", 0.4426, 0.7574, 0.8532], ["N", 0.8071, 0.135, 0.2043], ["N", 0.7073, 0.4791, 0.5755], ["N", 0.9719, 0.9558, 0.4367], ["Ga", 0.6277, 0.7911, 0.5946], ["O", 0.7935, 0.97, 0.287], ["O", 0.4639, 0.9665, 0.8046], ["Ga", 0.5713, 0.1839, 0.4571], ["Ga", 0.796, 0.7735, 0.7053], ["O", 0.2563, 0.4057, 0.6154], ["O", 0.4306, 0.1163, 0.726], ["O", 0.1582, 0.3825, 0.7867], ["H", 0.8822, 0.2338, 0.2062], ["H", 0.2884, 0.832, 0.2151], ["H", 0.1965, 0.8575, 0.2563], ["H", 0.853, 0.0793, 0.1997], ["H", 0.5994, 0.2408, 0.864], ["H", 0.4959, 0.9912, 0.9176], ["H", 0.9478, 0.3916, 0.8829], ["H", 0.2821, 0.0679, 0.8629]]}, "definitions": "The barrier for holes is the channel's valence edge less the insulator's, and that for electrons is the insulator's conduction edge less the channel's. By our own rule, the glass's valence edge passes over one filled level for every 20 anions, which in oxides usually puts it 0.2 to 0.7 eV under the highest, and with nitrogen can put it further. Its conduction edge passes over up to as many empty levels that are spread over fewer than ten atoms.", "run_times": ["r²SCAN and HSE06 on the channel in our DFT code, 2 runs (3 to 12 atoms): 24 to 45 s each on 16 vCPUs (AMD EPYC, Intel Xeon).", "melt, quench and vibrations of the glass with PET-MAD, 6 runs (122 atoms): 3,070 to 3,179 s each on 4 vCPUs (AMD EPYC).", "r²SCAN relaxation of the glass in our DFT code, 6 runs (122 atoms): 393 to 597 s each on 16 vCPUs (AMD EPYC).", "levels of the glass in our DFT code, once with HSE06 and twice with dielectric-dependent PBE0, 6 runs (122 atoms): 424 to 635 s each on 16 vCPUs (AMD EPYC).", "melt and quench of the film with PET-MAD, 16 runs (159 atoms): 1,515 to 3,329 s each on 4 vCPUs (AMD EPYC, Intel Xeon).", "relaxation of the sheet on the film with PET-MAD and D3, 16 runs (195 atoms): 482 to 819 s each on 4 vCPUs (AMD EPYC, Intel Xeon).", "r²SCAN+rVV10 relaxation of the stack in our DFT code, 16 runs (195 atoms): 88 to 171 s each on 16 vCPUs (AMD EPYC, Intel Xeon)."]}